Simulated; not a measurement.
{"material": "A stack of WS₂, MoS₂ and WS₂, from the bottom, stacked as AbA CaC AcA", "series": ["A stack of WS₂, MoS₂ and WS₂, from the bottom: the stacking changes"], "method": "Plane-wave PAW DFT in VASP, with static nuclei and a dipole correction, for a free-standing stack. It's relaxed in r²SCAN+rVV10 at 380 eV and 12×12 k-points, and again in each of rev-vdW-DF2, optB86b-vdW and LDA, on that method's own lattice. The layers are strained to one lattice, at which their tensions cancel, so there is no moiré. HSE06-D3(BJ) gives single points on the r²SCAN+rVV10 structures, at 350 eV and 9×9 k-points. Levels are generalised Kohn–Sham ones, on the mesh and the lines of symmetry, or for HSE06 on its mesh and at the main method's edges and valleys. Spin–orbit coupling is left out unless it's named, and starts with spin were tried in r²SCAN+rVV10. Each layer's type of structure is assumed, and it may never have been made in that form. The stacking is chosen, and keeps its threefold symmetry. It needn't be the lowest. The FFT grids are set by hand, so that compared runs share them, and VASP warns wherever one is under its accurate size.", "definitions": "A stacking's letters are its planes' sites from the bottom, with capitals for the anions and a space between layers. Two layers are parallel if the sites run the same way from the first plane of each to its second. The binding energy is against the layers alone on the same lattice, per area of one interface, and a spacing is between the facing planes of atoms. The potential's step is the electrostatic potential in the vacuum above less that below, and so is positive where the dipole points up. An electron's vacuum level is that much higher below than above. The polarisation is the dipole per area, which is ε₀ times the step. The moved electrons are those that cross the middle of a gap as the layers are put together.", "known_errors": ["Against measurements, r²SCAN+rVV10's mean absolute error, as a share of their mean, is 16% for the steps of BN's and four dichalcogenides' parallel stacks of 2 to 6 layers (chiefly Wang et al., arXiv:2108.07659, and Cao et al., arXiv:2407.20303; 14 values, mostly too low; 18% in changes between like cases, with 13 of 16 the right way; mark met); 0.3% for hexagonal layers' lattice constants, against their bulk crystals' (11 values, mostly too high; 2.2% in changes between like cases, with 53 of 53 the right way; mark met); 1.6% for the distances between layers' middles, against their bulk crystals' (13 values, mostly too high; 3.4% in changes between like cases, with 67 of 67 the right way; mark met). The marks are our own, and were set beforehand.", "r²SCAN+rVV10's steps are 10% off measured ones in bilayers and 20% in thicker stacks, for BN and dichalcogenides. It puts MoS₂'s above those of WS₂, MoSe₂ and WSe₂, where the one study of all four puts it lowest.", "The LDA has no long-range dispersion. Its binding energies in an early sample of bilayers differ from r²SCAN+rVV10's by 34% (144 cases, mostly below, and 50% at worst).", "Band edges and gaps weren't checked against measurements. These methods' gaps, HSE06's included, are usually under a free layer's quasiparticle gap."], "layers": [{"layer": "WS₂", "structure": "trigonal prismatic (H)", "r²SCAN+rVV10": {"own_lattice_constant_A": 3.173, "strain_percent": -0.02, "size_of_its_own_step_V": 0.0}}, {"layer": "MoS₂", "structure": "trigonal prismatic (H)", "r²SCAN+rVV10": {"own_lattice_constant_A": 3.171, "strain_percent": 0.05, "size_of_its_own_step_V": 0.0}}], "each_layer_against_the_one_below": ["parallel", "antiparallel"], "lattice_constant_A": {"r²SCAN+rVV10": 3.173, "rev-vdW-DF2": 3.168, "optB86b-vdW": 3.166, "LDA": 3.127}, "binding_energy_meV_per_A2": {"r²SCAN+rVV10": 22.16, "LDA": 12.63}, "spacings_from_the_bottom_A": {"r²SCAN+rVV10": [3.118, 3.129], "rev-vdW-DF2": [3.036, 3.049], "optB86b-vdW": [3.056, 3.068], "LDA": [2.92, 2.936]}, "potential's_step_mV": {"r²SCAN+rVV10": 54.0, "rev-vdW-DF2": 61.0, "optB86b-vdW": 57.0, "LDA": 80.6, "HSE06-D3(BJ)": 49.0}, "methods_agree_on_its_sign": "yes", "polarisation_pC_per_m": {"r²SCAN+rVV10": 0.478, "rev-vdW-DF2": 0.54, "optB86b-vdW": 0.505, "LDA": 0.714, "HSE06-D3(BJ)": 0.434}, "electrons_moved_up_across_each_gap_1e12_per_cm2": {"r²SCAN+rVV10": [-0.78, -0.84]}, "gap_eV": {"r²SCAN+rVV10": 1.117, "rev-vdW-DF2": 1.096, "rev-vdW-DF2 with spin–orbit coupling": 1.077, "optB86b-vdW": 1.124, "LDA": 1.004, "HSE06": 1.505}, "valence_and_conduction_edges_against_the_vacuum_above_eV": {"r²SCAN+rVV10": [-5.48, -4.363], "rev-vdW-DF2": [-5.495, -4.399], "rev-vdW-DF2 with spin–orbit coupling": [-5.49, -4.413], "optB86b-vdW": [-5.469, -4.345], "LDA": [-5.401, -4.397], "HSE06": [-5.715, -4.21]}, "their_places": {"r²SCAN+rVV10": ["Γ, with 33%, 48% and 19% on the layers from the bottom", "K, with 0%, 100% and 0% on the layers from the bottom"], "rev-vdW-DF2 with spin–orbit coupling": ["Γ, with 33%, 50% and 17% on the layers from the bottom", "0.53 of the way from Γ to K, with 15%, 72% and 12% on the layers from the bottom"], "HSE06": ["Γ, with 34%, 46% and 20% on the layers from the bottom", "K, with 0%, 100% and 0% on the layers from the bottom"]}, "r²SCAN+rVV10_structure": {"cell_A": [[2.7476, -1.5863, 0.0], [2.7476, 1.5863, 0.0], [0.0, 0.0, 30.0]], "fractional_positions": {"S": "0.0000 0.0000 0.2397; 0.0000 0.0000 0.3440; 0.6667 0.6667 0.4479; 0.6667 0.6667 0.5518; 0.0000 0.0000 0.6561; 0.0000 0.0000 0.7605", "W": "0.3333 0.3333 0.2918; 0.6667 0.6667 0.7083", "Mo": "0.0000 0.0000 0.4999"}}, "run_times": ["r²SCAN+rVV10 relaxation in VASP, 8 runs (3 atoms): 62 to 117 s each on 8 vCPUs (AMD EPYC, Intel Xeon).", "r²SCAN+rVV10 relaxation in VASP, 5 runs (3 to 9 atoms): 91 to 328 s each on 16 vCPUs (AMD EPYC).", "r²SCAN+rVV10 single point and bands in VASP (9 atoms): 248 s on 16 vCPUs (AMD EPYC).", "rev-vdW-DF2 relaxation in VASP, 11 runs (3 to 9 atoms): 29 to 211 s each on 8 vCPUs (AMD EPYC, Intel Xeon).", "rev-vdW-DF2 single point and bands in VASP (9 atoms): 126 s on 16 vCPUs (Intel Xeon).", "rev-vdW-DF2 single point and bands with spin–orbit coupling in VASP (9 atoms): 282 s on 32 vCPUs (AMD EPYC).", "optB86b-vdW relaxation in VASP, 11 runs (3 to 9 atoms): 37 to 220 s each on 8 vCPUs (AMD EPYC, Intel Xeon).", "optB86b-vdW single point and bands in VASP (9 atoms): 168 s on 16 vCPUs (AMD EPYC).", "LDA relaxation in VASP, 11 runs (3 to 9 atoms): 23 to 219 s each on 8 vCPUs (AMD EPYC).", "LDA single point and bands in VASP (9 atoms): 161 s on 16 vCPUs (AMD EPYC).", "r²SCAN+rVV10 single points with spin in VASP (9 atoms): 846 s on 16 vCPUs (AMD EPYC).", "r²SCAN+rVV10 single points of the layers, together and alone, in VASP (9 atoms): 246 s on 16 vCPUs (AMD EPYC).", "HSE06-D3(BJ) single point in VASP (9 atoms): 1,987 s on 32 vCPUs (AMD EPYC)."]}